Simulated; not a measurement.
{"formula": "Sc8Co2Sn", "space_group": "C2/m", "property": "magnetic moments under pressure", "method": {"name": "r²SCAN, from cells of slightly less and more volume with the shape and atoms relaxed, at 0 K", "program": "dft", "known_error": "In our tests of r²SCAN on three strongly magnetic metals, the net moment's fall with pressure was within 12% of the measured one in two of them, but three times too small in YFe₂, and in 29 crystals whose d ln m/d ln V was 1 or more, another meta-GGA found no magnetic order in half, and typically differed by a factor of two in the rest."}, "notes": ["The values leave out spin–orbit coupling.", "The remaining notes are on the crystal's structure and ground state.", "r²SCAN puts the magnetic metals Cr, Fe and Co too low in energy beside many of their compounds, so one that has been made can seem unstable, most of all where that element is among its competing phases.", "r²SCAN can give a metal moments that are too large, or that the real one lacks, and can choose the wrong order."], "caution": "Some of these results are doubtful; see the notes after them.", "structure": {"cell": {"a": 8.218, "b": 12.309, "c": 4.792, "beta": 103.12}, "sites": [["Sc", "4g", 0, 0.2523, 0], ["Sc", "4i", 0.3881, 0, 0.2003], ["Sc", "8j", 0.1974, 0.132, 0.5756], ["Co", "4h", 0, 0.3119, 0.5], ["Sn", "2a", 0, 0, 0]], "relaxed_in": "r²SCAN", "starting_structure": "a calculated one from the Alexandria database"}, "values": {"log_moment_slope_with_log_volume": 2.49, "hydrostatic_bulk_modulus_GPa": 68.4}, "ground_state": {"method": "r²SCAN", "program": "dft", "energy_above_hull_meV_per_atom": 85, "magnetic_order": "antiferromagnetic"}, "notes_on_the_results": {"notes": ["With 2% less and more volume (steps of 0.02 in ln V), and the shape and atoms relaxed, in the same magnetic order, the pressure changes by +1.42 and −1.31 GPa, which is a bulk modulus of 68.4 GPa. Each 1% of volume changes a by 0.31%, b by 0.27% and c by 0.42%, and the angles too.", "The integral of the spin density's size, which is 0.48 μB per atom, changes by −5.12% when squeezed and by +4.84% when stretched, so d ln m/d ln V is 2.49.", "In this method a strain lowers the structure's energy, so it is mechanically unstable, and these results are for it with its symmetry kept."]}, "run_times": {"this_property": ["r²SCAN relaxation in a fixed cell, 7 runs (22 atoms, 198 k-points, spin-polarised): from 2.0 min (2 steps) to 4.1 min (5 steps) on 16 vCPUs (Intel Xeon), summing to 21 min."]}}